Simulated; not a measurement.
{"formula": "TeO2", "space_group": "C2/c", "property": "Seebeck coefficient against doping and temperature", "of": {"carriers": "electrons"}, "method": {"name": "Boltzmann equation at a constant relaxation time, on HSE06's bands with spin–orbit coupling, as our own script fitted them to its levels and r²SCAN's", "program": "The DFT code and BoltzTraP2 26.3.1"}, "notes": ["BoltzTraP2 interpolated the bands from 501 k-points that symmetry leaves distinct, and misses further points near the edges by about 1 meV.", "Each mass is that of one parabolic band with as many electrons and the same conductivity or Seebeck coefficient.", "The values without an axis are for grains of all orientations side by side. In so low a symmetry the axes are the conductivity's principal ones, which are found anew at each doping and temperature.", "While one sign of carrier conducts, the coefficient depends on how the relaxation time changes with energy, and not on its length. The second set of values has scattering in proportion to the density of states, which in doped crystals missed measurements by more, nearly always falling short, and sometimes had the wrong sign.", "Doping only moves the Fermi level in the static crystal's bands, which is crude at 10²¹ per cm³. Phonon drag and polarons are left out, and whether the crystal can be so doped or so heated isn't calculated.", "The remaining notes are on the crystal's structure and ground state.", "The gap in r²SCAN+rVV10 is typically 20 to 30% too narrow, by our tests."], "caution": "Some of these results are doubtful; see the notes after them.", "values": {"net_doping_per_cm3": [1e+18, 1e+19, 1e+20, 1e+21], "seebeck_coefficient_microvolt_per_K": {"300 K": [-480, -284, -117, -38], "600 K": [-581, -384, -199, -79], "900 K": [-648, -451, -261, -117]}, "seebeck_coefficient_with_scattering_by_density_of_states_microvolt_per_K": {"300 K": [-424, -232, -73, 3], "600 K": [-514, -317, -134, -14], "900 K": [-569, -372, -181, -41]}, "seebeck_coefficient_by_axis_microvolt_per_K": {"best conducting": {"300 K": [-479, -284, -117, -40], "600 K": [-581, -385, -201, -81], "900 K": [-651, -454, -264, -119]}, "second": {"300 K": [-478, -282, -114, -27], "600 K": [-573, -376, -190, -63], "900 K": [-633, -435, -244, -98]}, "third": {"300 K": [-485, -291, -124, -47], "600 K": [-594, -398, -214, -96], "900 K": [-670, -472, -282, -137]}}, "conductivity_over_relaxation_time_1e18_per_ohm_m_s": {"300 K": [0.055, 0.55, 5.2, 38], "600 K": [0.05, 0.5, 4.8, 37], "900 K": [0.045, 0.45, 4.4, 35]}, "conductivity_over_relaxation_time_by_axis_1e18_per_ohm_m_s": {"best conducting": {"300 K": [0.076, 0.76, 7.1, 56], "600 K": [0.069, 0.69, 6.7, 54], "900 K": [0.063, 0.63, 6.1, 51]}, "second": {"300 K": [0.062, 0.62, 5.7, 33], "600 K": [0.055, 0.55, 5.1, 32], "900 K": [0.047, 0.46, 4.4, 30]}, "third": {"300 K": [0.027, 0.27, 2.7, 25], "600 K": [0.027, 0.27, 2.6, 24], "900 K": [0.026, 0.26, 2.6, 24]}}, "fermi_level_above_the_conduction_band_bottom_eV": {"300 K": [-0.08, -0.02, 0.08, 0.3], "600 K": [-0.22, -0.1, 0.04, 0.29], "900 K": [-0.38, -0.2, -0.01, 0.26]}, "conductivity_mass_in_electron_masses": {"300 K": [0.51, 0.51, 0.54, 0.74], "600 K": [0.56, 0.56, 0.58, 0.77], "900 K": [0.62, 0.63, 0.64, 0.8]}, "seebeck_mass_in_electron_masses": {"300 K": [0.9, 0.9, 0.94, 1.3], "600 K": [0.98, 0.99, 1.0, 1.4], "900 K": [1.1, 1.1, 1.1, 1.5]}, "highest_power_factor_over_relaxation_time_1e10_W_per_m_K2_s": {"300 K": 7.1, "600 K": 23, "900 K": 48}, "doping_at_that_power_factor_per_cm3": {"300 K": 1e+20, "600 K": 1e+21, "900 K": 1e+21}, "seebeck_coefficient_at_that_power_factor_microvolt_per_K": {"300 K": -119, "600 K": -79, "900 K": -117}, "with_a_coefficient_of_at_least_100_microvolt_per_K": {"highest_power_factor_over_relaxation_time_1e10_W_per_m_K2_s": {"600 K": 23}, "doping_at_that_power_factor_per_cm3": {"600 K": 5e+20}, "seebeck_coefficient_at_that_power_factor_microvolt_per_K": {"600 K": -107}}, "gap_of_these_bands_eV": 3.72}, "structure": {"cell": {"a": 7.236, "b": 4.925, "c": 5.256, "beta": 101}, "sites": [["Te", "4e", 0, 0.1785, 0.25], ["O", "8f", 0.1559, 0.0791, 0.6155]], "relaxed_in": "r²SCAN+rVV10", "starting_structure": "a calculated one from the Alexandria database"}, "ground_state": {"method": "r²SCAN+rVV10", "program": "dft", "energy_above_hull_meV_per_atom": 11, "magnetic_order": "none"}, "notes_on_the_results": {"notes": ["The bands are r²SCAN's, corrected by a fit to HSE06's own levels at 71 k-points. Near the edges the fit misses a point that is left out of it by about 6 meV, on average.", "The bands have a gap of 3.72 eV, against a gap of 2.99 eV in r²SCAN with spin–orbit coupling.", "Within 0.3 eV of their bottom, the conduction bands have minima at a point near k = (0.63, 0, 0.1) (2 valleys). Here k is in the reciprocal axes of the conventional cell. Valleys with a barrier of under 15 meV between them count as one.", "The highest power factor is sought among the dopings of 10¹⁷ to 10²¹ per cm³ that give the coefficient the carriers' own sign, and leave the Fermi level within 0.5 eV of the gap. At 600 and 900 K it is still rising at one of those limits. At 600 K its coefficient is under 100 μV/K in size, so the carriers' own conduction of heat would leave a poor thermoelectric.", "The remaining notes are on the crystal's structure and ground state.", "The crystal lies 11 meV per atom above another structure of this formula, a measured one (COD 1530871) in space group P4_32_12, whose strongest bonds, judged by their lengths, form a three-dimensional network."], "on_the_method": {"known_error": "In our only tests with gaps over 1 eV in r²SCAN, on three oxides and TiCoSb, whose gaps reach 2.2 eV, it fell short of all 14 measured coefficients, typically by a third."}}, "run_times": {"this_property": ["r²SCAN single point, 2 runs (6 atoms): 4 s (128 k-points) and 5 s (400 k-points) on 4 vCPUs (AMD EPYC).", "r²SCAN single point with band energies, 3 runs (6 atoms, 128 k-points): from 5 s (bands at 58 k-points) to 10 s (bands at 180 k-points) on 4 vCPUs (AMD EPYC), summing to 20 s.", "r²SCAN+SOC single point with band energies, 6 runs (6 atoms, 128 k-points): from 5 s (bands at 46 k-points) to 11 s (bands at 139 k-points) on 16 vCPUs (AMD EPYC), summing to 56 s.", "r²SCAN+SOC single point with band energies (6 atoms, 128 k-points, bands at 4 k-points): 22 s on 4 vCPUs (AMD EPYC).", "Gaussian-process model of a hybrid's correction to the bands, 3 runs: 1 s each on 4 vCPUs (AMD EPYC), summing to 3 s.", "HSE06+SOC single point with band energies, 2 runs (6 atoms, 75 k-points, light settings): 48 s (bands at 20 k-points) and 67 s (bands at 27 k-points) on 16 vCPUs (AMD EPYC).", "BoltzTraP2, band interpolation and Boltzmann transport (6 atoms, 4 bands, 501 irreducible k-points): 7 s on 4 vCPUs (AMD EPYC).", "BoltzTraP2, band interpolation and search for valleys (6 atoms, 4 bands, 501 irreducible k-points): 6 s on 4 vCPUs (AMD EPYC).", "Together these used 50 vCPU-minutes."]}}